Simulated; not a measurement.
{"formula": "Ba6Ga2NF", "space_group": "Fm-3m", "property": "orbital make-up of the electronic states", "method": {"name": "r²SCAN+rVV10, with Löwdin's projections of the states", "program": "our DFT code", "known_error": "In our tests on 61 crystals, our DFT code and VASP agreed within 0.05 eV on a centre and 1 point on a share nine times in ten, but another choice of orbitals often changes a share by 10 to 60% of itself, and typically moves a centre by 0.1 eV, or by 0.3 for an early metal's d and 0.7 for a metal's p."}, "notes": ["Our DFT code projects the states on free atoms' orbitals, made orthogonal by Löwdin's method, and our own script averages over energy, so counts and shares are approximate.", "A shell's centre is the mean energy of the middle 80% of its filled states, over all its element's atoms, and its marks are the means around their 10% and 90% points. Its count includes its share of the bonds, so a formally empty shell has one too.", "What a shell has below the lowest energy that is counted, as in the 2s bands of N, O and F, is left out, so its count can be short.", "Energies are from the Fermi level, and states are counted down to −12 eV, or −17 for Ba 5p and Ga 4s. A shell may have gaps between its marks, so its centre is a mean and needn't be a level. Weight in a distant band can pull a mark far out, and the centre too.", "Densities of states are of both spins, and are converged to about 5%, except beside narrow peaks and in dips. Those at the Fermi level are averaged over about 0.1 eV, so beside a steep edge they take in its tail.", "The rest of the states lies in shells that aren't named, such as most elements' outer s, or in no orbital, as between the atoms. Most metals' empty p shells aren't projected on, so their neighbours' counts and shares take in part of that weight.", "The empty d shell of Ba is projected on for the shares, and not for the counts.", "The d shell of Ba is wide enough to take in part of the neighbours' states, so its weight at the Fermi level can be too high.", "These states are calculated without spin–orbit coupling, which would split Ba 5p."], "caution": "The crystal's structure or ground state is in some doubt; see the notes after the results.", "values": {"filled_shells": {"Ba 5p": {"electrons_per_atom": 6.0, "centre_eV": -14.08, "lower_mark_eV": -14.7, "upper_mark_eV": -13.5}, "Ga 4s": {"electrons_per_atom": 1.7, "centre_eV": -5.16, "lower_mark_eV": -5.5, "upper_mark_eV": -4.8}, "Ga 4p": {"electrons_per_atom": 3.2, "centre_eV": -0.58, "lower_mark_eV": -1.2, "upper_mark_eV": -0.1}, "N 2p": {"electrons_per_atom": 4.8, "centre_eV": -2.11, "lower_mark_eV": -2.3, "upper_mark_eV": -2.0}, "F 2p": {"electrons_per_atom": 5.7, "centre_eV": -7.35, "lower_mark_eV": -7.4, "upper_mark_eV": -7.3}}, "states_at_the_fermi_level_per_eV_per_atom": 0.59, "mean_states_per_eV_per_atom_in_ranges_from_the_fermi_level": {"−1.5 to 0 eV": 0.65, "−0.3 to 0 eV": 0.88, "0 to 0.3 eV": 0.6, "0 to 1.5 eV": 0.51}, "shares_at_the_fermi_level_percent": {"Ba 5d": 51, "Ga 4p": 42, "Ga 4s": 1, "the rest": 7}, "states_at_the_fermi_level_per_eV_per_atom_of_its_element": {"Ba 5d": 0.5, "Ga 4s": 0.018, "Ga 4p": 1.24, "N 2p": 0.018, "F 2p": 0.002}}, "structure": {"cell": {"a": 10.932}, "sites": [["Ba", "24e", 0.2427, 0, 0], ["Ga", "8c", 0.25, 0.25, 0.25], ["N", "4a", 0, 0, 0], ["F", "4b", 0.5, 0.5, 0.5]], "relaxed_in": "r²SCAN+rVV10", "starting_structure": "a calculated one from the Alexandria database"}, "ground_state": {"method": "r²SCAN+rVV10", "program": "our DFT code", "energy_above_hull_meV_per_atom": 32, "magnetic_order": "ferromagnetic", "kind_of_order_is_decided_in_this_method": false}, "notes_on_the_results": {"notes": ["Within 1.5 eV of the Fermi level the density of states, per eV and atom and averaged over about 0.1 eV, is highest (1.05) at −0.30 eV. It stays above half of that from −0.97 to +0.23 eV. Within 1.5 eV of the Fermi level it is lowest (0.15) at the lower end of that range.", "The remaining notes are on the crystal's structure and ground state.", "The magnetic order is undecided, since the lowest states are too close to rank with confidence. DFT often gives a metal weak moments that the real one lacks, so this one's may not be real."]}, "run_times": {"this_property": ["Our DFT code, r²SCAN+rVV10 single point with density of states, 2 runs (10 atoms, 6×6×6 k-mesh, 11×11×11 k-mesh for the density of states, spin-polarised): 30 to 33 s each on 16 vCPUs (AMD EPYC).", "Of these, the runs added for the analysis of the shells (methods run: r²SCAN+rVV10) used 8.8 vCPU-minutes.", "Of these, the runs added for the analysis of the Fermi level (methods run: r²SCAN+rVV10) used 8.0 vCPU-minutes.", "A calculation may also rest on runs that weren't added for it."]}}